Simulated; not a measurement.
{"formula": "K2PbMnCl6", "space_group": "C2/m", "property": "magnetic ordering temperature, exchange couplings and magnons", "method": {"name": "r²SCAN+U+rVV10 (U = 1.7 eV on Mn) fit to collinear orders' energies, with a classical Monte Carlo", "program": "The DFT code and UppASD 6.0.2", "known_error": "On oxides and fluorides with a U it was mostly too low, and came within a quarter of the measured ordering temperature for 7 of 9 in our first test but only 1 of 11 in a second, where it gave 0.1 to 2 times the measured one, and it was far too high for a ferromagnetic iodide."}, "notes": ["The couplings are from the energies of collinear orders, with the relaxed crystal held. 14 runs were made, in cells of up to 40 atoms. The k-meshes have 10 to 24 points.", "The Curie–Weiss temperature is much rougher than an ordering temperature, and can have the wrong sign where couplings compete.", "With the same couplings, quantum spins S would have mean-field and Curie–Weiss temperatures (S + 1)/S times as large as these classical ones.", "With a U the couplings and magnons may still be too strong. Classical spins order too low, which can hide that in the temperature.", "The values leave out spin–orbit coupling.", "The remaining notes are on the crystal's structure and ground state.", "In our tests on five chlorides and bromides, the gap in r²SCAN with a U was up to 1.5 eV too narrow.", "With spin–orbit coupling a gap in r²SCAN+U+rVV10 is usually too narrow, so it needn't be nearer the real one than the gap without.", "r²SCAN+U+rVV10 can choose the wrong magnetic order, or give one to a crystal that really has none."], "caution": "Some of these results are doubtful; see the notes after them.", "values": {"neel_temperature_K": null}, "structure": {"cell": {"a": 12.497, "b": 7.33, "c": 7.462, "beta": 124.44}, "sites": [["K", "4i", 0.2441, 0, 0.7254], ["Pb", "2a", 0, 0, 0], ["Mn", "2d", 0, 0.5, 0.5], ["Cl", "4i", 0.2689, 0, 0.1613], ["Cl", "8j", 0.0605, 0.2602, 0.3287]], "relaxed_in": "r²SCAN+U+rVV10 (U = 1.7 eV on Mn)", "starting_structure": "a calculated one from the Alexandria database"}, "ground_state": {"method": "r²SCAN+U+rVV10", "program": "dft", "energy_above_hull_meV_per_atom": 42, "magnetic_order": "antiferromagnetic"}, "notes_on_the_results": {"notes": ["The fit is too poor for any of the figures below to be given as a value. Such a misfit comes from couplings of more than two spins, from orbitals that are filled differently in different orders, or from longer couplings than could be fitted.", "They are fitted to E = −Σ J e·e over pairs of unit vectors, so a positive J favours parallel spins. There are 4 couplings, out to 7.5 Å, which take in those of longer bonds. Of the couplings, 3 are too small to tell from none, and taken as none. The fit misses the energies by 0.84 meV per spin, where those energies span 3.3 meV per spin. The spins are Mn 5.0 μB, by the orders' net moments.", "The chief couplings in meV, each with the first atom's number of such neighbours and how their spins lie: Mn–Mn −0.93 (2 at 7.46 Å, opposed).", "All of one atom's couplings add up to: Mn +1.86 meV. In such a sum each counts as positive where it favours this order. In the model, parallel spins lie 1.9 meV per spin above this order, with the structure held.", "In the model this order is stable against every small turn, so no spiral, canting or other order lies lower.", "In a classical Monte Carlo (UppASD) it orders at 0.23 K, against 7.2 K in mean field. Its couplings of over a twentieth of the strongest join the spins only into chains. The Monte Carlo's figure then rests on what little holds the order together, and on the shape of the sample that was simulated, so it isn't given as a value. Whether and where the real crystal orders would also depend on quantum fluctuations and on the anisotropy, which is left out. The Curie–Weiss temperature is −7.2 K for these classical spins.", "Magnons, by UppASD's linear spin-wave theory without anisotropy: their band is 0.74 meV wide, and long waves travel at 0.84 km/s in the fastest direction. The long waves' speed in the slowest direction couldn't be settled."]}, "run_times": {"this_property": ["r²SCAN+U+rVV10 single point, 14 runs (spin-polarised): from 5 s (20 atoms, 18 k-points) to 25 s (40 atoms, 12 k-points) on 16 vCPUs, summing to 2.8 min.", "UppASD, classical Heisenberg Monte Carlo temperature scan with the model's ground state and spin waves (2 spins and 2 couplings per cell, supercells of some thousands of spins): 24 s on 16 vCPUs (AMD EPYC).", "Together these used 50 vCPU-minutes."]}}